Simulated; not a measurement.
{"formula": "ScSb3Te6", "space_group": "R-3m", "property": "point defect", "of": {"defect": "Sb on Sc's site"}, "method": {"name": "r²SCAN+rVV10 supercell at one k-point, searched from several starting structures in PBEsol, corrected for its size, and set against HSE06's band edges, with the energies of the states that are stable or nearly so from a larger supercell of 120 atoms", "program": "VASP 6.6.1, with our DFT code for the band edges and the permittivity, and pydefect 0.10.1 for the correction", "known_error": "This sort of defect wasn't checked systematically, but donors' levels deeper than 0.1 eV were 0.4 eV from measured ones on average, and anion vacancies' 0.6 eV; formation energies were 0.5 eV off for Schottky and Frenkel pairs, nearly all in halides, and a like calculation of neutral oxygen vacancies was 0.8 eV off; those tests had no larger supercell."}, "notes": ["Charges from +2 to 0 were calculated, in a supercell of 60 atoms whose images lie 11.5 Å apart. There, at one mean-value k-point, away from Γ, VASP relaxed ten defect structures with PBEsol, and then, with r²SCAN+rVV10, the best at each charge that the defect held. A relaxation stops, often at its first step in the second functional, once it is predicted to gain under 4 meV more in the first or 8 meV in the second, and that gain is counted. One that runs out of steps may have up to 50 meV left. The size correction (after Kumagai and Oba) uses a static permittivity of 17 to 76 by axis.", "Only the nearest neighbours are listed, so longer bonds may be left out.", "The remaining notes are on the crystal's structure and ground state.", "Without spin–orbit coupling, a narrow gap in r²SCAN+rVV10 of a compound of Sb, Te, Hg or Tl can be too wide as well as too narrow."], "caution": "Some of these results are doubtful; see the notes after them.", "structure": {"cell": {"a": 8.486, "c": 31.159}, "sites": [["Sc", "6c", 0, 0, 0.3897], ["Sb", "18h", 0.166, 0.834, 0.9348], ["Te", "3a", 0, 0, 0], ["Te", "6c", 0, 0, 0.2133], ["Te", "9e", 0.5, 0, 0], ["Te", "18h", 0.1575, 0.8425, 0.5524]], "relaxed_in": "r²SCAN+rVV10", "starting_structure": "an ordered model of a disordered alloy, made by putting other elements into a structure from the Materials Project or the Crystallography Open Database and relaxing it with the learned potential PET-OMat"}, "values": {"host_band_gap_eV": 0.98, "stable_charges": [0], "further_charges_may_be_stable": true, "transition_levels": [], "formation_energy_with_fermi_level_at_valence_band_top_eV": {"0": -0.23}, "formation_energy_with_fermi_level_in_mid_gap_eV": -0.23, "growth_for_these_energies": {"favours_the_defect": "most", "chemical_potentials_from_elements_at_0_K_eV": {"Sb": -0.32, "Sc": -3.6}, "in_equilibrium_with": ["the phases into which the crystal would decompose, in its place", "solid Sb₂Te₃ from the Materials Project"]}}, "ground_state": {"method": "r²SCAN+rVV10", "program": "our DFT code", "energy_above_hull_meV_per_atom": 8, "magnetic_order": "none"}, "notes_on_the_results": {"notes": ["Its formation energy is below zero at every Fermi level, so either the crystal takes up this defect in bulk, or a competing phase that would limit it isn't listed.", "Aligned by the mean electrostatic potential, HSE06's valence-band top lies 0.12 eV below r²SCAN+rVV10's, and its conduction-band bottom 0.17 eV above r²SCAN+rVV10's, whose gap is 0.69 eV with the supercell's settings. These values leave out spin–orbit coupling, which narrows the ground state's gap by 0.08 eV. Unless it is said below, a deep level stays put while those edges move, so its depth changes by that edge's shift.", "With r²SCAN+rVV10, VASP also relaxed the states that are stable or nearly so in a larger supercell, of 120 atoms whose images lie 16.6 Å apart, and corrected them likewise. That changed their energies by +0.16 eV at 0. The results include those changes, while the structures and any other state's energy are the first cell's. Counting from the valence-band top, the first cell alone gave no level in the gap. A still larger cell might move the formation energy by up to as much again, either way.", "The defect is neutral at every Fermi level, with no level in the gap.", "At a charge of 0, it has 6 Te at 2.91 to 3.36 Å, where Sc had 6 Te at 2.93 to 3.01 Å, and lies 0.4 Å off the site.", "These energies put the crystal 8 meV per atom above its competing phases of other formulas, which is within the functional's error, so it is taken as level with them, which narrows the chemical potentials' range or fixes them.", "No run was made at a negative charge, since the search stops where PBEsol shows no level of the defect's own for more electrons, so such a state isn't ruled out."]}, "run_times": {"this_property": ["Our DFT code, r²SCAN single point (20 atoms, 16 k-points): 10 s on 4 vCPUs (AMD EPYC).", "Our DFT code, r²SCAN single point (20 atoms, 108 k-points): 12 s on 16 vCPUs (AMD EPYC).", "Our DFT code, r²SCAN single point with band energies, 2 runs (20 atoms, 49 k-points): 12 s (bands at 19 k-points) and 15 s (bands at 39 k-points) on 16 vCPUs (AMD EPYC).", "Our DFT code, r²SCAN single point with band energies (20 atoms, 36 k-points, bands at 4 k-points): 14 s on 4 vCPUs (AMD EPYC).", "Our DFT code, HSE06 single point with band energies (20 atoms, 25 k-points, bands at 4 k-points): 2.4 min on 32 vCPUs (AMD EPYC).", "Our DFT code, r²SCAN DFPT Γ-point phonons, permittivity and Born charges with their ground state (20 atoms, 49 k-points, 196-point k-mesh for the density and further k-points of its own for the field's response): 9.3 min on 16 vCPUs (AMD EPYC).", "pydefect, finite-size charge corrections, 3 runs: 2 to 3 s each on 4 vCPUs (AMD EPYC), summing to 7 s.", "Its runs, timed or not, include those on the perfect crystal, and any on an element, but not those behind its hull of competing phases."]}}